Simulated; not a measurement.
{"material": "amorphous SiO₂/largely crystalline HfO₂ with an oxide layer of 75% Ta and 25% Pr", "family": "dipole layers between amorphous silica and largely crystalline hafnia", "design": {"dopant": "Pr", "codopant": "Ta", "share": 75}, "added_cations_1e14_per_cm2": {"Pr": 1.81, "Ta": 5.44}, "method": "Learned potentials made this structure. NEP89 quenched the two films, and PET-MAD relaxed them, and then, with every mass set to 25 u, melted the middle of the stack at 5000 K, held it at 3200 K for 4.5 ps, cooled it to 1400 K in 9 ps and then to 100 K, and relaxed it. r²SCAN in our DFT code at 500 eV (PAW, Γ point, dipole correction) then relaxed it for up to 12 steps, towards 0.12 eV/Å. Atoms tagged 0 stayed where the potentials put them, and those tagged 2 moved as one body. The undoped stacks' and crystalline oxides' values were calculated beforehand in our DFT code, with the same PAW files. A threshold shift is the vacuum step of a blank, which is the same stack with a layer of HfO₂, less this stack's. The learned potential is poor for open 4f shells, so it melted La in place of Pr, and only the DFT relaxation tells the two apart. There Pr is trivalent, with its 4f electrons held in the core, so their levels are left out of the gap.", "check_against_measurements": "This method missed its check: for six elements, differences between mean shifts were 0.32 V off, where 0.25 was allowed and predicting no change gives 0.44. That supports a large change's direction, and not its size. The other quantities are unchecked. No measured shift was compared for Pr.", "limits": "There is no silicon channel, gate metal or fixed charge, and the layer was put at the interface by hand. The potentials have no explicit long-range electrostatics. PET-MAD's energies favour large dipoles more than r²SCAN's do, so it probably exaggerates differences between layers. The slab's free faces can set its gap. The melt's height is fixed by an assumed volume for each oxide, which the added thickness mostly repeats.", "note": "This is one small glass. Its step scatters from glass to glass by 0.6 to 1.2 V, depending on the layer, so only the mean of many is a prediction. A state's shares are as our DFT code divides it among the atoms, and another division would give other shares.", "caution": "Some of these results are doubtful; see the notes after them.", "zero_of_the_shifts": "The blank only adds HfO₂ to HfO₂, which should shift nothing, yet its vacuum step lies 0.26 ± 0.05 V from that of the stack with no layer, for an unknown cause. So the zero of these shifts is unsure by about that much, and those from the blank were mostly more negative than the measured ones. This layer's mean shift is negative from the blank and positive from the stack with no layer, so the calculation doesn't show which way it moves a threshold.", "threshold_shift_of_all_cells_V": {"mean": -0.26, "standard_error": 0.074, "cells": 127, "mean_from_the_stack_with_no_layer": 0.009}, "r2SCAN": {"vacuum_step_hafnia_less_silica_eV": -1.173, "slab_gap_eV": 4.247, "highest_filled_state_shares": {"O": 0.95, "Si": 0.0, "Hf": 0.05, "Ta": 0.0, "Pr": 0.0}, "lowest_empty_state_shares": {"O": 0.39, "Si": 0.01, "Hf": 0.05, "Ta": 0.55, "Pr": 0.01}, "threshold_shift_V": 0.198, "largest_force_left_eV_per_angstrom": 0.064, "dopants": {"Pr": {"effective_coordination_number": 5.42, "oxygen_bond_angstrom": 2.422, "share_of_its_oxygens_on_Si": 0.27, "share_of_its_oxygens_on_Hf": 0.36}, "Ta": {"effective_coordination_number": 4.51, "oxygen_bond_angstrom": 1.91, "share_of_its_oxygens_on_Si": 0.18, "share_of_its_oxygens_on_Hf": 0.41}}, "Si_O_Si_bridges": 45, "oxygens_on_one_Si": 6, "O_O_bonds": 0}, "structure_from_the_learned_potentials": {"cell_angstrom": [10.5, 10.5, 30.0], "elements": "O O O O O O Si O Si Si Si O O O O O Si Si Si O O O O O O Si Si Si O O O Si O O O O Si O O O O Si O O O O Si Si O O Si Si O O Si O O O O O Si Si Si Si O O O Si O O O Si O O Hf O O Hf O Hf O O O Hf O Hf O O O O Hf O Hf Hf Hf Hf O O O O O O Hf O O O Hf O Hf O O O O Hf O O Hf Hf O O O Hf O O Hf O Hf O O O Hf Hf O O O Hf Hf O O O O Hf O O O O O Ta Ta O O Ta O O O Pr O O O O Ta Ta O O O O O Ta O Pr", "tags": "10111001101101000101001001100010000101111001000010001111001111100101010121112212222122111221211121121122211112112222121221122112211122122111222111111111111111111111111111", "positions_angstrom": [[8.18, 2.64, 9.975], [5.072, 6.774, 6.591], [5.891, 5.733, 9.749], [7.817, 4.466, 11.705], [0.92, 8.166, 12.1], [7.881, 7.636, 6.254], [1.552, 8.604, 6.596], [5.806, 8.16, 10.909], [4.304, 5.444, 9.834], [4.148, 9.952, 6.429], [8.087, 0.149, 11.745], [3.81, 4.212, 10.824], [2.979, 3.093, 6.498], [3.712, 1.568, 13.094], [3.766, 5.393, 8.321], [9.77, 1.144, 8.686], [4.413, 2.364, 6.73], [5.677, 8.846, 12.365], [8.202, 1.289, 9.089], [7.701, 1.484, 16.758], [1.189, 4.68, 8.08], [5.832, 3.13, 6.422], [1.77, 0.097, 12.221], [2.469, 7.542, 7.461], [9.342, 5.638, 5.533], [0.891, 6.633, 11.669], [3.382, 0.408, 12.054], [9.357, 4.074, 5.979], [6.7, 7.83, 8.446], [0.802, 9.751, 7.46], [1.076, 6.526, 10.059], [0.252, 5.694, 8.941], [4.373, 0.968, 5.881], [9.897, 6.681, 7.941], [2.63, 5.498, 5.998], [8.051, 6.926, 10.564], [3.447, 0.871, 8.883], [9.993, 3.242, 12.142], [0.64, 9.789, 9.998], [4.975, 3.654, 15.367], [9.934, 5.988, 12.113], [7.42, 2.819, 6.702], [1.883, 1.278, 8.7], [4.463, 5.152, 13.244], [0.444, 3.66, 5.892], [4.423, 2.023, 8.318], [1.805, 4.212, 6.623], [0.62, 0.262, 8.699], [6.962, 9.815, 12.48], [3.784, 10.035, 8.021], [9.432, 7.019, 6.4], [6.34, 7.835, 6.868], [4.255, 9.582, 12.468], [9.61, 4.919, 9.791], [6.592, 7.193, 9.914], [1.894, 5.578, 12.451], [8.34, 2.939, 5.293], [7.462, 1.465, 7.635], [3.723, 6.556, 10.934], [3.709, 0.659, 10.467], [4.78, 5.163, 14.856], [8.777, 5.572, 11.015], [3.465, 5.333, 12.016], [3.541, 6.37, 7.046], [8.438, 3.956, 7.378], [7.787, 0.097, 10.111], [2.795, 9.296, 5.724], [8.498, 2.973, 11.538], [5.598, 9.187, 6.304], [9.591, 10.112, 12.068], [0.24, 7.899, 5.857], [0.595, 9.689, 11.607], [7.791, 3.129, 22.688], [2.368, 10.453, 15.957], [2.255, 6.706, 20.56], [5.75, 8.409, 17.058], [7.79, 10.13, 22.689], [3.952, 1.375, 23.186], [8.79, 3.154, 18.909], [1.287, 6.624, 24.281], [7.835, 1.377, 24.646], [10.319, 6.626, 22.887], [10.318, 3.126, 22.889], [7.551, 3.12, 20.562], [2.582, 4.875, 24.657], [1.287, 3.124, 24.281], [3.934, 5.018, 17.672], [3.651, 1.304, 21.072], [8.931, 1.475, 20.99], [7.834, 4.876, 24.644], [6.542, 3.124, 24.275], [3.72, 8.314, 21.007], [9.204, 4.875, 23.173], [2.158, 3.085, 20.557], [4.921, 4.707, 19.373], [7.657, 10.184, 20.589], [0.141, 1.374, 24.701], [1.166, 4.924, 20.775], [1.388, 9.561, 18.756], [5.395, 1.374, 24.707], [6.453, 10.25, 18.769], [7.927, 1.671, 12.306], [1.288, 10.124, 24.281], [0.14, 4.876, 24.703], [2.541, 6.628, 22.699], [6.412, 8.486, 20.616], [10.134, 4.92, 19.298], [8.964, 4.778, 20.991], [4.898, 1.409, 19.344], [10.317, 10.124, 22.89], [3.892, 10.14, 19.137], [3.616, 2.974, 19.208], [5.065, 10.124, 22.894], [6.541, 6.623, 24.274], [2.582, 1.378, 24.658], [5.394, 8.373, 24.706], [5.044, 8.394, 19.106], [9.205, 1.375, 23.174], [1.156, 1.21, 20.438], [2.54, 3.129, 22.698], [7.792, 6.628, 22.688], [7.383, 6.628, 20.627], [8.392, 7.346, 15.544], [2.582, 8.377, 24.655], [3.954, 8.374, 23.184], [8.872, 8.434, 21.107], [10.115, 8.31, 19.452], [5.394, 4.874, 24.706], [7.834, 8.376, 24.643], [6.162, 3.158, 18.865], [2.43, 10.043, 20.579], [10.102, 1.54, 19.099], [0.14, 8.373, 24.703], [5.065, 3.124, 22.894], [6.428, 4.795, 20.877], [6.542, 10.123, 24.276], [9.205, 8.374, 23.173], [1.111, 8.389, 20.91], [6.855, 9.76, 15.227], [4.938, 1.149, 17.018], [5.066, 6.624, 22.892], [3.952, 4.874, 23.185], [2.54, 10.13, 22.699], [3.667, 5.012, 20.935], [0.799, 3.229, 19.001], [1.208, 5.279, 16.84], [0.016, 6.032, 14.6], [10.192, 6.665, 16.327], [6.478, 0.153, 16.856], [3.58, 6.153, 15.371], [0.823, 6.642, 18.984], [2.708, 6.303, 17.047], [0.062, 0.857, 17.24], [8.948, 3.719, 14.763], [3.301, 7.286, 18.721], [3.18, 2.057, 15.192], [8.811, 6.71, 19.287], [9.913, 8.448, 17.265], [1.299, 3.335, 14.483], [9.156, 10.151, 19.235], [10.394, 4.232, 13.803], [1.015, 9.753, 16.956], [5.898, 6.502, 19.123], [6.148, 5.888, 15.411], [9.258, 5.311, 17.256], [5.866, 7.833, 13.632], [1.522, 7.79, 16.342], [6.636, 7.824, 15.399], [6.378, 1.376, 20.746], [7.46, 3.77, 16.556]]}, "structure_after_r2SCAN": {"cell_angstrom": [10.5, 10.5, 30.0], "elements": "O O O O O O Si O Si Si Si O O O O O Si Si Si O O O O O O Si Si Si O O O Si O O O O Si O O O O Si O O O O Si Si O O Si Si O O Si O O O O O Si Si Si Si O O O Si O O O Si O O Hf O O Hf O Hf O O O Hf O Hf O O O O Hf O Hf Hf Hf Hf O O O O O O Hf O O O Hf O Hf O O O O Hf O O Hf Hf O O O Hf O O Hf O Hf O O O Hf Hf O O O Hf Hf O O O O Hf O O O O O Ta Ta O O Ta O O O Pr O O O O Ta Ta O O O O O Ta O Pr", "tags": "10111001101101000101001001100010000101111001000010001111001111100101010121112212222122111221211121121122211112112222121221122112211122122111222111111111111111111111111111", "positions_angstrom": [[8.148, 2.634, 9.972], [5.072, 6.774, 6.591], [5.886, 5.716, 9.744], [7.767, 4.454, 11.688], [0.829, 8.153, 12.1], [7.881, 7.636, 6.254], [1.552, 8.604, 6.596], [5.768, 8.164, 10.858], [4.298, 5.432, 9.835], [4.148, 9.952, 6.429], [8.058, 0.127, 11.735], [3.765, 4.202, 10.798], [2.979, 3.093, 6.498], [3.662, 1.59, 13.051], [3.766, 5.393, 8.321], [9.77, 1.144, 8.686], [4.413, 2.364, 6.73], [5.653, 8.817, 12.33], [8.202, 1.289, 9.089], [7.276, 1.452, 16.765], [1.189, 4.68, 8.08], [5.832, 3.13, 6.422], [1.768, 0.059, 12.203], [2.469, 7.542, 7.461], [9.342, 5.638, 5.533], [0.844, 6.616, 11.678], [3.37, 0.406, 12.035], [9.357, 4.074, 5.979], [6.7, 7.83, 8.446], [0.802, 9.751, 7.46], [1.055, 6.521, 10.069], [0.252, 5.694, 8.941], [4.373, 0.968, 5.881], [9.897, 6.681, 7.941], [2.63, 5.498, 5.998], [8.034, 6.907, 10.561], [3.447, 0.871, 8.883], [9.899, 3.192, 12.163], [0.624, 9.778, 9.988], [4.705, 3.661, 15.389], [9.899, 5.931, 12.1], [7.42, 2.819, 6.702], [1.883, 1.278, 8.7], [4.409, 5.092, 13.216], [0.444, 3.66, 5.892], [4.423, 2.023, 8.318], [1.805, 4.212, 6.623], [0.62, 0.262, 8.699], [6.997, 9.705, 12.466], [3.784, 10.035, 8.021], [9.432, 7.019, 6.4], [6.34, 7.835, 6.868], [4.263, 9.602, 12.451], [9.6, 4.905, 9.769], [6.579, 7.18, 9.905], [1.865, 5.589, 12.448], [8.34, 2.939, 5.293], [7.462, 1.465, 7.635], [3.719, 6.546, 10.927], [3.712, 0.659, 10.456], [4.553, 5.166, 14.848], [8.749, 5.538, 10.987], [3.418, 5.318, 11.993], [3.541, 6.37, 7.046], [8.438, 3.956, 7.378], [7.783, 0.086, 10.098], [2.795, 9.296, 5.724], [8.414, 2.942, 11.546], [5.598, 9.187, 6.304], [9.586, 10.166, 12.064], [0.24, 7.899, 5.857], [0.57, 9.684, 11.596], [7.28, 3.222, 22.58], [1.94, 10.525, 15.848], [1.749, 6.795, 20.443], [5.418, 8.439, 17.008], [7.28, 10.223, 22.58], [3.442, 1.468, 23.077], [8.301, 3.249, 18.786], [0.776, 6.717, 24.172], [7.324, 1.47, 24.537], [9.808, 6.719, 22.778], [9.807, 3.219, 22.78], [7.057, 3.198, 20.455], [2.071, 4.968, 24.548], [0.776, 3.217, 24.173], [3.696, 5.143, 17.495], [3.158, 1.415, 20.951], [8.441, 1.568, 20.873], [7.323, 4.969, 24.535], [6.031, 3.216, 24.167], [3.225, 8.399, 20.892], [8.694, 4.968, 23.065], [1.684, 3.183, 20.443], [4.456, 4.779, 19.288], [7.166, 10.267, 20.489], [-0.37, 1.468, 24.593], [0.669, 5.021, 20.677], [0.928, 9.656, 18.655], [4.884, 1.467, 24.598], [5.948, 10.308, 18.714], [7.806, 1.641, 12.29], [0.777, 10.216, 24.173], [-0.37, 4.969, 24.594], [2.03, 6.721, 22.591], [5.921, 8.58, 20.571], [9.65, 5.007, 19.217], [8.452, 4.887, 20.884], [4.418, 1.494, 19.236], [9.806, 10.217, 22.782], [3.407, 10.226, 19.039], [3.131, 3.071, 19.07], [4.554, 10.217, 22.785], [6.03, 6.716, 24.166], [2.071, 1.471, 24.549], [4.883, 8.466, 24.598], [4.569, 8.477, 19.072], [8.694, 1.468, 23.065], [0.67, 1.297, 20.325], [2.029, 3.222, 22.59], [7.281, 6.721, 22.58], [6.902, 6.71, 20.527], [8.121, 7.379, 15.483], [2.071, 8.47, 24.547], [3.443, 8.467, 23.075], [8.383, 8.516, 20.992], [9.619, 8.405, 19.338], [4.884, 4.967, 24.598], [7.323, 8.469, 24.534], [5.691, 3.224, 18.766], [1.936, 10.14, 20.468], [9.622, 1.625, 18.993], [-0.371, 8.466, 24.595], [4.555, 3.217, 22.785], [5.93, 4.86, 20.785], [6.031, 10.216, 24.167], [8.694, 8.467, 23.064], [0.616, 8.482, 20.793], [6.466, 9.764, 15.154], [4.493, 1.15, 16.895], [4.555, 6.716, 22.783], [3.442, 4.967, 23.076], [2.029, 10.224, 22.591], [3.155, 5.079, 20.822], [0.31, 3.318, 18.917], [0.963, 5.36, 16.807], [-0.272, 6.044, 14.587], [9.918, 6.714, 16.298], [6.031, 0.136, 16.785], [3.335, 6.215, 15.19], [0.287, 6.738, 18.886], [2.447, 6.399, 16.874], [-0.365, 0.963, 17.145], [8.728, 3.665, 14.748], [2.838, 7.318, 18.625], [2.947, 2.032, 15.104], [8.284, 6.816, 19.138], [9.528, 8.539, 17.146], [1.107, 3.383, 14.524], [8.657, 10.239, 19.114], [10.177, 4.223, 13.827], [0.569, 9.861, 16.851], [5.402, 6.599, 19.096], [5.907, 5.874, 15.458], [8.951, 5.338, 17.166], [5.742, 7.742, 13.548], [1.193, 7.868, 16.263], [6.368, 7.82, 15.362], [5.881, 1.458, 20.65], [7.142, 3.754, 16.508]]}, "notes_on_the_results": {"known_limit": "Where our DFT code holds a lanthanide's 4f shell in the core, it uses pslibrary's PAW files with an added f projector. That projector was set by agreement with VASP, so a repeat in VASP isn't wholly independent. "}, "run_times": ["melt and quench of 2 cells with the learned potential PET-MAD, 64 runs (170 atoms): 3,091 to 5,997 s each on 4 vCPUs (AMD EPYC, Intel Xeon).", "r²SCAN relaxation in our DFT code, 128 runs (170 atoms): 136 to 836 s each on 16 vCPUs (AMD EPYC, Intel Xeon).", "HSE06 single point in our DFT code, 4 runs (170 atoms): 491 to 578 s each on 16 vCPUs (AMD EPYC)."]}